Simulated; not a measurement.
{"formula": "Pb3ZrTi2O9", "space_group": "Pmm2", "property": "point defect", "of": {"defect": "Al on Zr's site"}, "method": {"name": "r²SCAN supercell at one k-point, searched from several starting structures in PBEsol, relaxed in VASP, given its energies by single points in our DFT code, corrected for its size, and set against HSE06's band edges", "program": "VASP 6.6.1 for the supercells' structures, with our DFT code for their energies, our DFT code for the band edges and the permittivity, and pydefect 0.10.1 for the correction", "known_error": "Twenty-four acceptors' levels were 0.26 eV from measured ones on average, and mostly too deep, and localised holes were up to 0.8 eV too deep; formation energies were 0.5 eV off for Schottky and Frenkel pairs, nearly all in halides, and a like calculation of neutral oxygen vacancies was 0.8 eV off. All those tests but the oxygen vacancies' had VASP's energies for the supercells, and not our DFT code's. The cells weren't relaxed again in our DFT code, which would usually change the energies only slightly. A capture's relaxation and emission peak are more sensitive to that."}, "notes": ["Charges from +1 to −1 were calculated, in a supercell of 90 atoms whose images lie 9.6 Å apart. There, at one mean-value k-point, away from Γ, VASP relaxed ten defect structures with PBEsol, and then, with r²SCAN, the best at each charge that the defect held. A relaxation stops, often at its first step in the second functional, once it is predicted to gain under 4 meV more in the first or 8 meV in the second, and that gain is counted. One that runs out of steps may have up to 50 meV left. The size correction (after Kumagai and Oba) uses a static permittivity of 18 to 131 by axis.", "Only the nearest neighbours are listed, so longer bonds may be left out. In such a compound of Pb and Ti, HSE06's gap may be too wide as well as too narrow, and the levels' depths err with it. The edges' error also passes into the formation energies of charged states, and of those with a shallow or localised carrier.", "The remaining notes are on the crystal's structure and ground state.", "The gap in r²SCAN is typically 20 to 30% too narrow, by our tests."], "caution": "Some of these results are doubtful; see the notes after them.", "values": {"host_band_gap_eV": 3.39, "stable_charges": [0, -1], "further_charges_may_be_stable": true, "transition_levels": [{"charges": "0/-1", "above_valence_band_eV": 0.45, "below_conduction_band_eV": 2.94, "kind": "hole localised at the defect"}], "formation_energy_with_fermi_level_at_valence_band_top_eV": {"+1": null, "0": 1.18, "-1": 1.62}, "formation_energy_with_fermi_level_in_mid_gap_eV": -0.07, "growth_for_these_energies": {"favours_the_defect": "most", "chemical_potentials_from_elements_at_0_K_eV": {"Al": -6.62, "Zr": -9.03}, "in_equilibrium_with": ["the phases into which the crystal would decompose, in its place", "O₂ gas at 1000 K and 1 bar", "solid ZrO₂ from the Materials Project", "solid Al₂O₃ from the Materials Project"]}, "unpaired_electrons": {"0": 1, "-1": 0}, "capture_of_a_carrier": {"charge_before": 0, "captures": "electron", "zero_phonon_line_eV": 2.94, "relaxation_energy_eV": 1.1, "mean_phonon_energy_meV": 38, "huang_rhys_factor": 29.0, "classical_barrier_to_nonradiative_capture_eV": 0.77, "emission_peak_if_radiative_eV": 1.84, "emission_width_at_300_K_eV": 0.61}}, "structure": {"cell": {"a": 3.965, "b": 11.792, "c": 4.367}, "sites": [["Pb", "1a", 0, 0, 0], ["Pb", "2g", 0, 0.3251, 0.0011], ["Zr", "1d", 0.5, 0.5, 0.5586], ["Ti", "2h", 0.5, 0.1622, 0.5511], ["O", "1b", 0, 0.5, 0.6613], ["O", "1c", 0.5, 0, 0.6529], ["O", "1d", 0.5, 0.5, 0.1114], ["O", "2g", 0, 0.1625, 0.6438], ["O", "2h", 0.5, 0.163, 0.1517], ["O", "2h", 0.5, 0.3231, 0.6486]], "relaxed_in": "r²SCAN", "starting_structure": "a calculated one from the Materials Project"}, "ground_state": {"method": "r²SCAN", "program": "our DFT code", "energy_above_hull_meV_per_atom": 23, "magnetic_order": "none"}, "notes_on_the_results": {"notes": ["Aligned by the mean electrostatic potential, HSE06's valence-band top lies 0.39 eV below r²SCAN's, and its conduction-band bottom 0.54 eV above r²SCAN's, whose gap is 2.46 eV with the supercell's settings. These values leave out spin–orbit coupling, which narrows the ground state's gap by 0.02 eV. Unless it is said below, a deep level stays put while those edges move, so its depth changes by that edge's shift.", "The formation energies and levels are from single points in our DFT code with r²SCAN, at the same k-point, on the structures that VASP relaxed: the perfect cell's and the defect's at charges of +1 and −1, and also as the trapped hole distorts it. The elements' energies are our DFT code's too, as the chemical potentials are. The structures, the spins, the orbitals that decide which states count and the relaxation that follows a capture are VASP's. So are r²SCAN's own gap and band edges above, and the energy by which the perfect crystal traps a carrier, which therefore compares only roughly with the energies here.", "At the level (0/−1) the hole is localised on a single O (one with 1 Al and 1 Zr neighbours). Its energy is taken from the orbital that it empties, in the distorted cell with that orbital filled, since r²SCAN would spread it out, and moves with the valence-band top from r²SCAN to HSE06. It isn't known whether the defect can turn positive, since no starting structure put a second hole into the first one's distortion.", "At a charge of −1, it has 5 O at 1.80 to 2.02 Å, where Zr had 5 O at 1.95 to 2.12 Å. At a charge of 0 the defect has the localised hole. 75% of its orbital is on one O. The O's bond to Al, of 1.80 Å, lengthens by 0.07 Å, and its bond to Zr, of 2.52 Å, lengthens by 0.27 Å.", "At a charge of +1 it or the atoms near it can rearrange, but the best such structure that was found didn't come out stable: it has 5 O at 1.82 to 1.98 Å, where Zr had 5 O at 1.95 to 2.12 Å (of which 1 O is now 3.45 Å away), and lies 0.6 Å off the site, and one O atom has moved 1.3 Å away from the defect's site, and two O have formed a bond of 1.51 Å.", "These energies put the crystal 23 meV per atom above its competing phases of other formulas, which is within the functional's error, so it is taken as level with them, which narrows the chemical potentials' range or fixes them.", "At a charge of 0 the defect can capture an electron from the conduction-band bottom, which frees 2.94 eV. The atoms then move, by 6.2 amu^½ Å in mass-weighted distance, and give 1.10 eV to phonons, so the emission peaks at 1.84 eV. Of that relaxation, 0.29 eV is the correction for the cell's size, mostly for the ions' polarisation beyond it. The motion and its forces are only those within the cell. By the forces that set off that motion, the phonons' mean energy is 38 meV, and so the Huang–Rhys factor is 29. That makes the band 0.48 eV wide at half its height in the cold, and 0.61 eV at 300 K. The two states' parabolas cross 0.77 eV up, which is the classical barrier to capture without light. Any error in HSE06's gap passes into these energies. Stiff modes rule the phonons' mean energy, so the Huang–Rhys factor is a lower bound. The electron is taken from its band's edge, though by this method it first traps itself in this crystal, by 0.26 eV, which would lower the zero-phonon line by as much. In our tests in GaN, this method's emission peaks were 0.15 to 0.9 eV too low.", "O₂ is taken as no richer than at 1000 K and 1 bar, and all else is at 0 K. With the Fermi level less than 1.77 eV below the conduction-band bottom its energy is below zero, so it would form until it had pushed the Fermi level back.", "Another form of this crystal is 2 meV per atom lower, so this one may be unstable to a distortion that this supercell can't hold.", "With two or more holes, this defect may have a lower structure than the search found, since two O atoms can then bond, and not every pair was tried. So the values that this is likeliest to change aren't given, and the others are for the structures that were found."]}, "run_times": {"this_property": ["Our DFT code, r²SCAN single point (15 atoms, 50 k-points): 11 s on 4 vCPUs (AMD EPYC).", "Our DFT code, HSE06 single point with band energies (15 atoms, 50 k-points, bands at 5 k-points): 1.9 min on 16 vCPUs (AMD EPYC).", "Our DFT code, r²SCAN single point with band energies (15 atoms, 96 k-points, bands at 4 k-points): 15 s on 4 vCPUs (AMD EPYC).", "Our DFT code, r²SCAN DFPT Γ-point phonons, permittivity and Born charges with their ground state (15 atoms, 72 k-points, further k-points of its own for the field's response): 53 s on 16 vCPUs (AMD EPYC).", "Our DFT code, r²SCAN DFPT Γ-point phonons with their ground state (15 atoms, 288 k-points): 2.2 min on 16 vCPUs (AMD EPYC).", "pydefect, finite-size charge corrections, 16 runs: 2 to 5 s each on 4 vCPUs (AMD EPYC), summing to 56 s.", "Our DFT code, r²SCAN single point, 4 runs (90 atoms, 1 k-point): from 32 s to 49 s (charged cell) on 4 vCPUs (Intel Xeon), summing to 2.7 min.", "Our DFT code, r²SCAN single point with band energies (15 atoms, 96 k-points, bands at 16 k-points): 1.8 min on 4 vCPUs (Intel Xeon).", "Its runs, timed or not, include those on the perfect crystal, and any on an element, but not those behind its hull of competing phases."]}}